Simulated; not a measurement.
{"formula": "Ta5Si", "space_group": "Cmmm", "property": "surface energy and work function", "of": {"face": "(0 1 0)", "terminations": ["TaSi, with 2 Ta at 2.15 Å beneath it as cut", "2 Ta, with 2 Ta at 2.37 Å beneath it as cut"]}, "method": {"name": "r²SCAN on a slab", "program": "dft", "known_error": "In our r²SCAN tests, work functions were 0.2 eV too low on average and up to 0.7 (37 faces of 16 crystals), and five elements' mean surface energies within 21% of measurement; compounds' are untested."}, "notes": ["The surface stress is rough: in our test on one face of a metal, it went from 0.8 to 1.9 N/m with the mesh and the thickness.", "The cut breaks 25.8 Ta–Si (2.77 to 3.09 Å) and 25.8 Ta–Ta (2.77 to 3.10 Å) bonds per nm², for the two new faces together.", "The slab's two sides differ, so its energy and stress are their means, and any pair of numbers is in the order of the terminations.", "The slab is bare and stoichiometric. A learned potential (PET-OMat) chose its cut and starting positions, from which r²SCAN relaxed it, with its middle held. A reconstruction may have been missed, and no other thickness was tried.", "The values leave out spin–orbit coupling."], "structure": {"cell": {"a": 4.441, "b": 13.338, "c": 3.486}, "sites": [["Ta", "2a", 0, 0, 0], ["Ta", "4i", 0, 0.3383, 0], ["Ta", "4j", 0, 0.161, 0.5], ["Si", "2c", 0.5, 0, 0.5]], "relaxed_in": "r²SCAN", "starting_structure": "a guess, made by putting other elements into a known structure and scaling its cell", "slab": {"atoms": 12, "thickness_A": 13.3, "surface_cell": {"a": 3.49, "b": 4.44, "gamma": 90.0}}}, "values": {"mean_surface_energy_J_per_m2": 2.25, "work_function_eV": [4.07, 4.91], "mean_tensile_surface_stress_averaged_over_directions_N_per_m": 4.3, "outer_atoms_move_out_from_slab_middle_A": [{"Ta": 0.01, "Si": -0.22}, {"Ta": -0.09}]}, "ground_state": {"method": "r²SCAN", "program": "dft", "energy_above_hull_meV_per_atom": 163, "magnetic_order": "none"}, "run_times": {"this_property": ["The learned potential PET-OMat, first guess at the structure, which DFT may not use (6 atoms): 10 s on 4 vCPUs (AMD EPYC).", "The learned potential PET-OMat, screening and relaxations of candidate slabs, 3 runs (at most 112 atoms): from 33 s (1 face) to 2.2 min (13 faces) on 16 vCPUs (AMD EPYC), summing to 3.5 min.", "r²SCAN relaxation in a fixed cell, 5 runs (cell with vacuum): from 14 s (12 atoms, 99 k-points, 5 steps) to 1.9 min (60 atoms, 27 k-points, 6 steps) on 16 vCPUs (AMD EPYC), summing to 5.6 min.", "r²SCAN single point, 10 runs: from 10 s (12 atoms, 208 k-points, cell with vacuum) to 1.7 min (60 atoms, 65 k-points, cell with vacuum) on 16 vCPUs (AMD EPYC), summing to 6.7 min.", "Together these used 4.2 vCPU-hours.", "These runs were for 5 cuts of its faces together."]}}